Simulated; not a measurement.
{"formula": "ScMnB4", "space_group": "P6/mmm", "property": "relaxed structure and formation energy", "method": {"name": "r²SCAN", "program": "dft", "known_error": "On magnetic metals in our tests, it missed measured formation enthalpies by 0.08 eV per atom and volumes by 2% on average. Its competing phases and elements may have used any of our builds. Put on one zero, their energies agreed within 0.13 meV per atom in nine of ten, but about one magnetic run in fifty ended in another state."}, "notes": ["A learned potential took the relaxation's first steps, and DFT finished it. No distortion of lower symmetry was looked for, except any that an order of spins or orbitals brings, so the crystal may be unstable against one.", "The hull is built from a list of measured and predicted phases of these elements, in the same method. Most of those were relaxed by a learned potential and then loosely by DFT, which in a few left the potential's cell as it was.", "In our tests the cohesive energies of 22 transition metals missed by 0.4 eV per atom on average, and a compound carries its elements' errors in proportion.", "The states at the Fermi level are averaged over about 0.1 eV.", "The formation energy is relative to hcp Sc (ferromagnetic in r²SCAN, unlike the real metal; the moments lower that metal by about 40 meV per Sc atom), antiferromagnetic δ-Mn (lower in r²SCAN than its usual form) and α-rhombohedral B.", "r²SCAN can give a metal moments that are too large, or that the real one lacks, and can choose the wrong order."], "values": {"formation_energy_eV_per_atom": -0.638, "energy_above_hull_meV_per_atom": 72, "cohesive_energy_eV_per_atom": 5.97, "band_gap_eV": 0.0, "states_at_fermi_level_per_eV_per_atom": 0.27, "unenhanced_sommerfeld_coefficient_mJ_per_K2_per_mol_of_atoms": 0.64, "density_g_per_cm3": 4.5, "volume_Å3_per_atom": 8.81, "magnetic_order": "ferromagnetic", "kind_of_order_is_decided_in_this_method": true, "net_moment_μB_per_formula_unit": 2.56, "dimensions_of_bonding": 3, "is_polar": false, "nearest_neighbours_Å": {"B–B": 1.77, "Mn–B": 2.32, "Sc–B": 2.49}, "neighbours": {"Sc": "12 B at 2.49 Å, 6 Sc at 3.06 Å and 2 Mn at 3.26 Å", "Mn": "12 B at 2.32 Å, 6 Mn at 3.06 Å and 2 Sc at 3.26 Å", "B": "3 B at 1.77 Å, 3 Mn at 2.32 Å and 3 Sc at 2.49 Å"}, "lowest_mixture_of_other_formulas": [{"formula": "Sc2MnB6", "space_group": "Pbam", "share_of_atoms": 0.75, "formation_energy_eV_per_atom": -0.796, "structure_is_from": "OQMD"}, {"formula": "MnB4", "space_group": "Pnnm", "share_of_atoms": 0.139, "formation_energy_eV_per_atom": -0.236, "structure_is_from": "the Materials Project"}, {"formula": "MnB", "space_group": "Pnma", "share_of_atoms": 0.111, "formation_energy_eV_per_atom": -0.468, "structure_is_from": "the Materials Project"}], "energy_above_that_mixture_meV_per_atom": 43}, "structure": {"cell": {"a": 3.061, "c": 6.512}, "sites": [["Sc", "1a", 0, 0, 0], ["Mn", "1b", 0, 0, 0.5], ["B", "4h", "1/3", "2/3", 0.2701]], "relaxed_in": "r²SCAN", "before_relaxation": {"source": "a calculated one from the Open Quantum Materials Database", "space_group": "P6/mmm", "cell": {"a": 3.055, "c": 6.429}, "sites": [["Sc", "1a", 0, 0, 0], ["Mn", "1b", 0, 0, 0.5], ["B", "4h", "1/3", "2/3", 0.2738]]}}, "notes_on_the_results": {"notes": ["The crystal lies 72 meV per atom above another structure of this formula, one built by analogy with a form of ScFeB₄, in space group Pbam. That structure has a formation energy of −0.710 eV per atom and 8.8 Å³ per atom, and is listed with 24 atoms in its primitive cell. On its own mesh of k-points, that structure's gap is zero in r²SCAN.", "Its electrons could fill whole bands, but these overlap the next by at least 1.73 eV."]}, "run_times": {"relaxation_and_ground_state": ["The learned potential PET-OMat, first guess at the structure, which DFT may not use (6 atoms): 9 s on 4 vCPUs (Intel Xeon).", "r²SCAN single point, 6 runs: from 5 s (6 atoms, 864 k-points, light settings) to 22 s (6 atoms, 2,048 k-points, spin-polarised) on 4 vCPUs (Intel Xeon), summing to 61 s.", "r²SCAN single point, 7 runs (spin-polarised): from 5 s (12 atoms, 432 k-points, light settings) to 29 s (24 atoms, 512 k-points) on 16 vCPUs (Intel Xeon), summing to 96 s.", "r²SCAN relaxation (6 atoms, 864 k-points, spin-polarised, 7 steps): 19 s on 4 vCPUs (Intel Xeon).", "r²SCAN relaxation, 3 runs (spin-polarised): from 11 s (12 atoms, 432 k-points, 7 steps) to 24 s (24 atoms, 288 k-points, 6 steps) on 16 vCPUs (Intel Xeon), summing to 47 s.", "r²SCAN single point with band energies (6 atoms, 2,048 k-points, bands at 300 k-points, spin-polarised): 6 s on 16 vCPUs (Intel Xeon).", "Together these used 46 vCPU-minutes."]}}